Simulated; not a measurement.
{"formula": "CuIn3Se5", "space_group": "P1", "property": "Bader charges", "method": {"name": "r²SCAN+rVV10, with Bader's analysis of the density", "program": "our DFT code", "known_error": "In our tests on over 100 crystals, our DFT code's and VASP's mean charges of an element differed by 0.01 e in the median, and by about 0.3 e at most, in perchlorates, where our DFT code's match a calculation with all the electrons."}, "notes": ["Sites are numbered by element in the order of the structure's list, and are given only where an element's atoms differ by 0.05 e or more.", "A Bader charge is not an oxidation state: in a salt it's usually smaller, and in an alloy it also counts how the atoms share the space.", "Our own script averages the atoms' charges, and gives any maximum of the density on a bond between two like atoms of a non-metal or metalloid to those atoms.", "The remaining notes are on the crystal's structure and ground state.", "r²SCAN+rVV10 puts Cu's and Ag's filled d levels too high, so such a compound's gap is typically 0.6 to 1.1 eV too narrow, and can close."], "values": {"mean_charges_e": {"Cu": 0.4, "In": 1.1, "Se": -0.74}, "charges_of_unlike_sites_e": {"Se1": -0.71, "Se2": -0.76, "Se3": -0.81, "Se4": -0.72, "Se5": -0.71}, "mean_basin_volumes_Å3": {"Cu": 15.6, "In": 21.0, "Se": 32.3}}, "structure": {"cell": {"a": 5.736, "b": 7.06, "c": 7.08, "alpha": 80.2, "beta": 66.19, "gamma": 66.24}, "sites": [["Cu", "1a", 0, 0, 0], ["In", "1a", 0.4312, 0.3665, 0.8015], ["In", "1a", 0.6547, 0.5809, 0.1975], ["In", "1a", 0.8395, 0.8003, 0.5813], ["Se", "1a", 0.0921, 0.2536, 0.1195], ["Se", "1a", 0.2747, 0.4571, 0.484], ["Se", "1a", 0.4509, 0.7052, 0.9007], ["Se", "1a", 0.6509, 0.9188, 0.2889], ["Se", "1a", 0.9229, 0.0933, 0.683]], "relaxed_in": "r²SCAN+rVV10", "starting_structure": "a calculated one from the Materials Project"}, "ground_state": {"method": "r²SCAN+rVV10", "program": "our DFT code", "energy_above_hull_meV_per_atom": 4, "magnetic_order": "none"}, "run_times": {"this_property": ["Our DFT code, r²SCAN+rVV10 single point with Bader charges (9 atoms, 210 k-points): 27 s on 16 vCPUs (AMD EPYC)."]}}